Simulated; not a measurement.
{"formula": "YSc5Mg6", "space_group": "Immm", "property": "electric field gradients and quadrupole couplings", "method": {"name": "r²SCAN", "program": "dft", "known_error": "In our tests on 74 crystals, 83 quadrupole couplings of various elements lay typically 10% from the measured ones, and within 25% four times in five, though small ones can be far off."}, "notes": ["The gradients are for atoms at rest. Vzz is the tensor's principal value of largest size. A coupling is the size of eQVzz/h, for the isotope's tabulated quadrupole moment Q (Stone, IAEA, INDC(NDS)-0833, 2021). A site's number counts its element's sites in the structure's order."], "caution": "Some of these results are doubtful; see the notes after them.", "structure": {"cell": {"a": 5.126, "b": 7.32, "c": 15.378}, "sites": [["Y", "2a", 0, 0, 0], ["Sc", "2d", 0.5, 0, 0.5], ["Sc", "4i", 0, 0, 0.3327], ["Sc", "4j", 0.5, 0, 0.1648], ["Mg", "4h", 0, 0.2382, 0.5], ["Mg", "8l", 0, 0.2559, 0.1699]], "relaxed_in": "r²SCAN", "starting_structure": "a calculated one from the Alexandria database"}, "values": {"sites": {"Y": {"Vzz_1e21_V_per_m2": -0.63, "asymmetry": 0.4}, "Sc1": {"Vzz_1e21_V_per_m2": 0.24, "asymmetry": 0.85, "Vzz_axis": "along c", "isotope": "45Sc", "quadrupole_coupling_size_MHz": 1.3, "highest_NQR_line_MHz": 0.257}, "Sc2": {"Vzz_1e21_V_per_m2": 0.13, "asymmetry": 0.61, "Vzz_axis": "along b", "isotope": "45Sc", "quadrupole_coupling_size_MHz": 0.688, "highest_NQR_line_MHz": 0.142}, "Sc3": {"Vzz_1e21_V_per_m2": 0.16, "asymmetry": 0.65, "Vzz_axis": "along a", "isotope": "45Sc", "quadrupole_coupling_size_MHz": 0.854, "highest_NQR_line_MHz": 0.175}, "Mg1": {"Vzz_1e21_V_per_m2": 0.11, "asymmetry": 0.89, "isotope": "25Mg", "quadrupole_coupling_size_MHz": 0.532, "highest_NQR_line_MHz": 0.143}, "Mg2": {"Vzz_1e21_V_per_m2": -0.05, "asymmetry": 0.52, "isotope": "25Mg", "quadrupole_coupling_size_MHz": 0.226, "highest_NQR_line_MHz": 0.065}}}, "ground_state": {"method": "r²SCAN", "program": "dft", "energy_above_hull_meV_per_atom": 13, "magnetic_order": "none"}, "notes_on_the_results": {"notes": ["At Sc1, a coarser mesh of k-points changes the gradient by 12%.", "At Sc2, a coarser mesh of k-points changes the gradient by 7%.", "At Sc3, a coarser mesh of k-points changes the gradient by 9%.", "At Y, Mg1 and Mg2, a coarser mesh of k-points may change the gradient by up to a quarter, or by 0.04 × 10²¹ V/m² where it is small.", "Where the asymmetry is near 1, Vzz's sign and axis say little."]}, "run_times": {"this_property": ["r²SCAN single point with electric field gradients, 2 runs (12 atoms): 9 s (320 k-points) and 14 s (648 k-points) on 16 vCPUs (AMD EPYC)."]}}